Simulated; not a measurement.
{"series": "Competing phases: rutile TiO₂ with n times 4 Ta for Ti and 1 Ti vacancy, in the lowest arrangement found, stress-free", "what_changes": "the share", "about": "These values are gathered from the members' own records, and the series may have further members that aren't given here. A pair of members is compared in the methods that have both. The methods disagree on it if two put it in opposite orders, each by more than any stated margin, and it's otherwise too close to tell if one is within that margin. Signs are counted likewise. A percentage is null where the mean size is within the margin. Agreement between methods doesn't show that they're right.", "quantities": [{"quantity": "the anatase phase's energy over the rutile one's, in meV per formula unit", "methods_and_checks": [{"for": ["n = 0"], "about": "DFT in VASP at 0 K, in small ordered cells, from structures that the learned potential PET-MAD proposed. Each functional has its own relaxations, but for HSE06, which is on the r²SCAN+rVV10 structures. Of the checks against measurements that bear on such cells, r²SCAN+rVV10 passed none and missed 1, as the members' records say. Every method here puts undoped anatase, brookite and α-PbO₂-type TiO₂ below rutile, though all three are measured to lie above it."}, {"for": ["n = 1 in 16 formula units, Ti₁₁Ta₄O₃₂", "n = 1 in 12 formula units, Ti₇Ta₄O₂₄"], "about": "DFT in VASP at 0 K, in small ordered cells, from structures that the learned potential PET-MAD proposed. Each functional has its own relaxations, but for HSE06, which is on the r²SCAN+rVV10 structures. Of the checks against measurements that bear on such cells, r²SCAN+rVV10 passed none and missed 1, as the members' records say. A doped cell is one arrangement in one shape of cell, either of which can decide the sign of a change. Every method here puts undoped anatase, brookite and α-PbO₂-type TiO₂ below rutile, though all three are measured to lie above it."}], "members": [{"member": "n = 0", "r²SCAN+rVV10": -4.3, "PBEsol": -62.8, "LDA": -34.6, "HSE06": -91.3}, {"member": "n = 1 in 16 formula units, Ti₁₁Ta₄O₃₂", "note": "As the cell repeats, its added Ta atoms form an endless network of sites under 4.7 Å apart. ", "r²SCAN+rVV10": 21.9, "PBEsol": -29.3, "LDA": -0.5, "HSE06": -59.1}, {"member": "n = 1 in 12 formula units, Ti₇Ta₄O₂₄", "note": "As the cell repeats, its added Ta atoms form endless sheets of sites under 4.7 Å apart. ", "r²SCAN+rVV10": 0.6, "PBEsol": -49.1, "LDA": -21.4, "HSE06": -79.1}], "agreement": {"margin": 1.5, "all methods": {"on_each_member's_sign": {"agree": 1, "disagree": 1, "too_close_to_tell": 1}, "on_each_pair's_order": {"agree": 3, "disagree": 0}}, "PBEsol against r²SCAN+rVV10": {"on_each_member's_sign": {"agree": 1, "disagree": 1, "too_close_to_tell": 1}, "on_each_pair's_order": {"agree": 3, "disagree": 0}, "mean_difference": -53.1, "mean_absolute_difference_as_percent_of_the_mean_size": 594.8, "mean_absolute_difference_in_changes_between_members_as_percent_of_their_mean_size": 33.6}, "LDA against r²SCAN+rVV10": {"on_each_member's_sign": {"agree": 1, "disagree": 0, "too_close_to_tell": 2}, "on_each_pair's_order": {"agree": 3, "disagree": 0}, "mean_difference": -24.9, "mean_absolute_difference_as_percent_of_the_mean_size": 278.7, "mean_absolute_difference_in_changes_between_members_as_percent_of_their_mean_size": 31.7}, "HSE06 against r²SCAN+rVV10": {"on_each_member's_sign": {"agree": 1, "disagree": 1, "too_close_to_tell": 1}, "on_each_pair's_order": {"agree": 3, "disagree": 0}, "mean_difference": -82.6, "mean_absolute_difference_as_percent_of_the_mean_size": 924.3, "mean_absolute_difference_in_changes_between_members_as_percent_of_their_mean_size": 27.9}}}, {"quantity": "the α-PbO₂-type phase's energy over the rutile one's, in meV per formula unit", "methods_and_checks": [{"for": ["n = 0"], "about": "DFT in VASP at 0 K, in small ordered cells, from structures that the learned potential PET-MAD proposed. Each functional has its own relaxations, but for HSE06, which is on the r²SCAN+rVV10 structures. Of the checks against measurements that bear on such cells, r²SCAN+rVV10 passed none and missed 1, as the members' records say. Every method here puts undoped anatase, brookite and α-PbO₂-type TiO₂ below rutile, though all three are measured to lie above it."}, {"for": ["n = 1 in 16 formula units, Ti₁₁Ta₄O₃₂", "n = 1 in 12 formula units, Ti₇Ta₄O₂₄"], "about": "DFT in VASP at 0 K, in small ordered cells, from structures that the learned potential PET-MAD proposed. Each functional has its own relaxations, but for HSE06, which is on the r²SCAN+rVV10 structures. Of the checks against measurements that bear on such cells, r²SCAN+rVV10 passed none and missed 1, as the members' records say. A doped cell is one arrangement in one shape of cell, either of which can decide the sign of a change. Every method here puts undoped anatase, brookite and α-PbO₂-type TiO₂ below rutile, though all three are measured to lie above it."}], "members": [{"member": "n = 0", "r²SCAN+rVV10": -26.6, "PBEsol": -22.4, "LDA": -28.5, "HSE06": -6.2}, {"member": "n = 1 in 16 formula units, Ti₁₁Ta₄O₃₂", "note": "As the cell repeats, its added Ta atoms form an endless network of sites under 4.7 Å apart. ", "r²SCAN+rVV10": -10.9, "PBEsol": -7.0, "LDA": -13.3, "HSE06": 3.0}, {"member": "n = 1 in 12 formula units, Ti₇Ta₄O₂₄", "note": "As the cell repeats, its added Ta atoms form endless sheets of sites under 4.7 Å apart. ", "r²SCAN+rVV10": -27.6, "PBEsol": -23.3, "LDA": -31.8, "HSE06": -12.1}], "agreement": {"margin": 1.5, "all methods": {"on_each_member's_sign": {"agree": 2, "disagree": 1}, "on_each_pair's_order": {"agree": 2, "disagree": 0, "too_close_to_tell": 1}}, "PBEsol against r²SCAN+rVV10": {"on_each_member's_sign": {"agree": 3, "disagree": 0}, "on_each_pair's_order": {"agree": 2, "disagree": 0, "too_close_to_tell": 1}, "mean_difference": 4.13, "mean_absolute_difference_as_percent_of_the_mean_size": 19.0, "mean_absolute_difference_in_changes_between_members_as_percent_of_their_mean_size": 2.4}, "LDA against r²SCAN+rVV10": {"on_each_member's_sign": {"agree": 3, "disagree": 0}, "on_each_pair's_order": {"agree": 2, "disagree": 0, "too_close_to_tell": 1}, "mean_difference": -2.83, "mean_absolute_difference_as_percent_of_the_mean_size": 13.1, "mean_absolute_difference_in_changes_between_members_as_percent_of_their_mean_size": 13.8}, "HSE06 against r²SCAN+rVV10": {"on_each_member's_sign": {"agree": 2, "disagree": 1}, "on_each_pair's_order": {"agree": 2, "disagree": 0, "too_close_to_tell": 1}, "mean_difference": 16.6, "mean_absolute_difference_as_percent_of_the_mean_size": 76.5, "mean_absolute_difference_in_changes_between_members_as_percent_of_their_mean_size": 38.9}}}]}